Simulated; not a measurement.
{"formula": "FeAl2O4", "space_group": "I4_1/amd", "property": "relaxed structure and ground state", "method": {"name": "r²SCAN+U (U = 2.5 eV on Fe)", "program": "dft", "in_general": "The crystal is relaxed with density functional theory in a plane-wave PAW code, using r²SCAN+U, with spin. That is r²SCAN, a meta-GGA functional, with Dudarev's U of 1.4 eV on Ti, 1 eV on V, 1 eV on Cr, 1.7 eV on Mn, 2.5 eV on Fe, 2.3 eV on Co, 2.4 eV on Ni, 2.7 eV on Mo and 3 eV on W. DFT starts from a learned potential's guess (PET-MAD or PET-OMat) where that lies near the starting structure, and from the starting structure too where the guess goes far. A few collinear magnetic orders are tried wherever a moment survives, and the relaxation keeps the starting symmetry unless such an order, or an order of the orbitals, lowers it. All this is at 0 K, for perfectly ordered crystals, without zero-point energy, spin–orbit coupling or long-range dispersion forces. Each U acts on the metal's d orbitals, made orthogonal to its neighbours' orbitals. Shinagawa et al. fitted the values to oxides' enthalpies and cathodes' voltages (2026, arXiv:2611.35542), and we refitted V's and Fe's to measured enthalpies, since theirs act on other orbitals and are too strong on these. With a U the d electrons can settle in several states. So where a magnetic ion's electrons have a choice of orbitals, or a magnet has little or no gap, the DFT code searches for the lowest state within the cell. Where its orbitals have less symmetry than the crystal, the atoms are free to follow. Bonding puts some charge into orbitals that are formally empty, most often under 0.4 of an electron for each orbital and spin, but up to about 0.75 in those that point at the anions around trivalent or tetravalent Mn or Ni. So a d shell's printed occupations add up to more than its ion's count, by about 0.3 for a divalent ion in an oxide, 1 for a trivalent one, 2 for a tetravalent one, and 2 to 4.5 where it is formally empty.", "caveats": ["The reference energies of O₂, F₂, Cl₂ and each metal with a U, and most values of U, were fitted to measured formation enthalpies, which may have included this crystal's.", "Iron's U was chosen here to suit measured enthalpies, one measured voltage and the measured band gap of Fe₂O₃."]}, "caution": "Some of these results are doubtful; see the notes after them.", "values": {"volume_Å3_per_atom": 9.68, "density_g_per_cm3": 4.26, "formation_energy_eV_per_atom": -2.86, "band_gap_eV": 2.8, "least_direct_gap_eV": 2.97, "magnetic_order": "antiferromagnetic", "net_spin_moment_μB_per_formula_unit": 0.0, "largest_atomic_spin_moment_μB": 3.32}, "structure": {"origin_choice": 2, "cell": {"a": 5.715, "c": 8.294}, "sites": [["Fe", "4a", 0, 0.75, 0.125], ["Al", "8d", 0, 0, 0.5], ["O", "16h", 0, 0.0284, 0.2682]], "relaxed_in": "r²SCAN+U (U = 2.5 eV on Fe)", "starting_structure": "a calculated one from the Materials Project", "before_relaxation": {"space_group": "Fd-3m", "origin_choice": 2, "cell": {"a": 8.127}, "sites": [["Fe", "8a", 0.125, 0.125, 0.125], ["Al", "16d", 0.5, 0.5, 0.5], ["O", "32e", 0.2652, 0.2652, 0.2652]]}}, "notes_on_the_results": {"notes": ["Relaxed FeAl₂O₄: space group I4_1/amd, 14 atoms in the primitive cell, 9.68 Å³ per atom, 4.26 g/cm³", "The crystal began in space group Fd-3m with 14 atoms in the primitive cell, and lost some of that symmetry.", "Neighbours: Fe has 4 O at 1.99 Å [FeO₄ tetrahedron]. Al has 6 O (4 at 1.92 and 2 at 1.93 Å) [AlO₆ octahedron, angles 82 to 98°]. O has 3 Al (2 at 1.92 and 1 at 1.93 Å) and 1 Fe at 1.99 Å. The shortest Al–Al distance is 2.86 Å, Fe–Al 3.36 Å and Fe–Fe 3.53 Å.", "Formation energy: −2.860 eV per atom, from Fe's fitted energy, fcc Al (space group Fm-3m) and O₂'s fitted energy.", "Magnetism: antiferromagnetic, with no net moment. Spins are opposed in all of the Fe–Fe pairs at 3.53 Å. The spins form alternating (001) layers, 2.1 Å apart. In the usual cubic axes of the undistorted crystal, they are (100) layers. The moments within atomic spheres, whose radii are about 0.4 of each atom's shortest bond and so grow with it, are Fe ±3.32, O ±0.04 μB.", "This is the lowest state found from seven collinear starts. On the structure relaxed from parallel spins, rougher runs with fewer k-points give the states these energies in meV per Fe, by the share of Fe–Fe pairs that are opposed: this order (all at 3.53 Å and none at 5.72 Å), −14.9; 3/4 at 3.53 Å and half at 5.72 Å, −13.0; half at 3.53 Å and all at 5.72 Å, −10.0; half at 3.53 Å and none at 5.72 Å, −9.5; parallel, 0. With each relaxed and with the full k-points, this state lies 15.1 meV per Fe below parallel spins. The list leaves out further states, from −5.7 up.", "Occupations of the d shells' natural orbitals, out of 1 for each spin, with U = 2.5 eV on Fe: Fe, majority 1.00 × 2, 0.99 × 3 and minority 0.99, 0.09 × 2, 0.07, 0.04.", "These electrons may settle in several states, and this is the lowest that a search found in this cell. Their orbitals have less symmetry than the starting structure, and the atoms were free to follow. A run that starts from free atoms' orbitals, with high parallel spins, ends instead in a metal. That lies 106 meV per atom above the lowest state that a search of the orbitals finds, with both on a starting guess that a learned potential had relaxed and DFT hadn't.", "Band gap (r²SCAN+U): 2.80 eV, indirect, from the zone-boundary point k = (0, 0, 1) to Γ. The least direct gap is 2.97 eV, at the zone-boundary point k = (0, 0, 1). Here k is in the reciprocal axes of the conventional cell."]}, "run_times": {"this_calculation": ["r²SCAN+U single point, 17 runs: from 3 s (14 atoms, 75 k-points, light settings) to 22 s (14 atoms, 75 k-points, spin-polarised) on 4 vCPUs, summing to 3.7 min.", "r²SCAN+U search for the lowest filling of the orbitals, 3 runs (14 atoms, 16 k-points, spin-polarised, light settings): 6 to 61 s each on 4 vCPUs (Intel Xeon), summing to 1.8 min.", "r²SCAN+U relaxation, 4 runs (14 atoms, spin-polarised): from 42 s (75 k-points, 4 steps) to 86 s (75 k-points, 6 steps) on 4 vCPUs, summing to 3.8 min.", "r²SCAN+U relaxation, 2 runs (14 atoms, 7×7×7 k-mesh, spin-polarised): 11 s (2 steps) and 32 s (4 steps) on 16 vCPUs (AMD EPYC).", "r²SCAN+U single point with band energies, 2 runs (14 atoms, 7×7×7 k-mesh, spin-polarised): 10 s (bands at 21 k-points) and 22 s (bands at 60 k-points) on 16 vCPUs.", "r²SCAN+U single point with band energies (14 atoms, 7×7×7 k-mesh, bands at 13 k-points, spin-polarised): 41 s on 4 vCPUs (Intel Xeon).", "Together these used 60 vCPU-minutes."]}}